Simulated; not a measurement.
{"formula": "BaMgO2", "space_group": "P4/nmm", "property": "point defect", "of": {"defect": "Mg vacancy"}, "method": {"name": "HSE06 supercell at one k-point, with the atoms held where r²SCAN left them after a search in PBEsol, and corrected for its size", "program": "VASP 6.6.1, with our DFT code for the band gap and the permittivities, and pydefect 0.10.1 for the correction", "known_error": "This sort of defect wasn't checked systematically, but donors' levels deeper than 0.1 eV were 0.3 eV from measured ones on average, and anion vacancies' 0.5 eV; it binds localised holes less deeply than our study in r²SCAN, by up to 2 eV in the widest gaps."}, "notes": ["Charges from +4 to −2 were calculated, in a supercell of 64 atoms whose images lie 11.1 Å apart. There, at one mean-value k-point, away from Γ, VASP relaxed 39 defect structures with PBEsol, and then, with r²SCAN, the best at each charge that the defect held. A relaxation stops, often at its first step in the second functional, once it is predicted to gain under 4 meV more in the first or 8 meV in the second, and that gain is counted. One that runs out of steps may have up to 50 meV left. The size correction (after Kumagai and Oba) uses a static permittivity of 19.3 to 19.4 by axis.", "At a charge of 0 or above, the vacancy's holes can bond the anions around it in many ways. So further starting structures brought those anions together, or moved one towards the empty site. The most promising new structures, if any, were also relaxed in r²SCAN, and count where it finds them clearly lower. A still lower one isn't ruled out.", "Only the nearest neighbours are listed, so longer bonds may be left out.", "The remaining notes are on the crystal's structure and ground state.", "The gap in r²SCAN is typically 20 to 30% too narrow, by our tests."], "caution": "Some of these results are doubtful; see the notes after them.", "structure": {"origin_choice": 2, "cell": {"a": 3.935, "c": 7.799}, "sites": [["Ba", "2c", 0.25, 0.25, 0.3227], ["Mg", "2c", 0.25, 0.25, 0.921], ["O", "2a", 0.75, 0.25, 0], ["O", "2c", 0.25, 0.25, 0.6609]], "relaxed_in": "r²SCAN", "starting_structure": "a calculated one from the Alexandria database"}, "values": {"host_band_gap_eV": 4.19, "stable_charges": null, "transition_levels": [{"charges": "+1/0", "above_valence_band_eV": null, "below_conduction_band_eV": null}, {"charges": "0/-1", "above_valence_band_eV": null, "below_conduction_band_eV": null}, {"charges": "-1/-2", "above_valence_band_eV": 1.05, "below_conduction_band_eV": 3.13}]}, "ground_state": {"method": "r²SCAN", "program": "our DFT code", "energy_above_hull_meV_per_atom": 35, "magnetic_order": "none"}, "notes_on_the_results": {"notes": ["VASP then ran HSE06 on four of the defect's structures and on the perfect cell, with the atoms held. Those are the states that were stable in r²SCAN or might become so, and the hybrid hasn't tested any other charge. The valence-band top is the perfect cell's highest level, moved by r²SCAN's step from its k-point to the true top, and the gap of 4.2 eV is HSE06's by our DFT code.", "The study in r²SCAN has these doubts. The closed shell at a charge of 0 came out unstable beside a stable open one, from whose structure it wasn't started. So a lower form or spin of it may have been missed, and its energy and levels aren't settled. By this method a hole also traps itself in the perfect crystal, by 0.67 eV, so no more than the rest of its depth binds it to the defect. The hybrid ran only on its structures, so a level beside a charge of 0 isn't settled here either.", "As the Fermi level rises through the gap, the defect's charge seems to go from +1 to 0, then −1, then −2. (+1/0) isn't settled, and came out 0.60 eV above the valence-band top and 3.59 eV below the conduction-band bottom. (0/−1) isn't settled, and came out 0.90 eV above the valence-band top and 3.29 eV below the conduction-band bottom. (−1/−2) lies 1.05 eV above the valence-band top and 3.13 eV below the conduction-band bottom.", "Counting from the valence-band top, the study from r²SCAN's energies, in the same gap, has (+1/−1) unsettled at 0.48 eV; (−1/−2) at 1.59 eV. That study's energy at a charge of −1 isn't plain r²SCAN's, whose self-interaction tends to spread a carrier. The trapped hole's energy is taken from its orbital, as calculated in the same structure without that carrier. Not all of that study's levels are settled.", "At a charge of −2, its 5 nearest O (at first 2.03 to 2.06 Å away) move about 0.25 Å outwards. At a charge of −1, with one unpaired electron and 68% of the atoms' spin on two O, its 5 nearest O (at first 2.03 to 2.06 Å away) move about 0.25 Å outwards. At a charge of 0, one O atom nearby moves 1.5 Å, and then has 1 O at 1.52 Å. At a charge of +1, with one unpaired electron and 87% of the atoms' spin on two O, one O atom nearby moves 1.8 Å, and then has 1 O at 1.41 Å.", "At a charge of +1, HSE06 leaves a force of 2.5 eV/Å, net of any in the perfect cell, on an atom, so that state might gain up to some tenths of an eV by relaxing. With self-interaction taken out, the study in r²SCAN traps a hole 1.59 eV from the valence-band top, at a charge of −1. Methods can differ by half an eV or more on such a carrier, even on one structure.", "HSE06 often makes so wide a gap too narrow, by a few tenths of an eV or, in the widest, by over 2 eV, so levels may lie further from one edge or both than is given, and one just inside the true gap may be missed."]}, "run_times": {"this_property": ["Our DFT code, r²SCAN single point (8 atoms, 64 k-points): 3 s on 4 vCPUs (AMD EPYC).", "Our DFT code, HSE06 single point with band energies (8 atoms, 75 k-points, bands at 3 k-points): 34 s on 16 vCPUs (Intel Xeon).", "Our DFT code, r²SCAN single point with band energies (8 atoms, 144 k-points, bands at 4 k-points): 4 s on 4 vCPUs (AMD EPYC).", "Our DFT code, r²SCAN DFPT Γ-point phonons, permittivity and Born charges with their ground state (8 atoms, 64 k-points, further k-points of its own for the field's response): 36 s on 4 vCPUs (AMD EPYC).", "pydefect, finite-size charge corrections, 49 runs: 1 to 4 s each on 4 vCPUs, summing to 1.8 min.", "Its runs, timed or not, include those on the perfect crystal, and the semilocal search for the defect's structures."]}}